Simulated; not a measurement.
{"formula": "K3Y3TcO8", "space_group": "R-3m", "property": "refractive index and optical absorption", "method": {"name": "r²SCAN by independent particles, moved to HSE06's gap, without excitons, local fields, phonons or spin–orbit coupling", "program": "dft", "known_error": "We have no test on magnets, and in our tests on 54 other crystals with direct gaps over 1.2 eV, it missed the refractive index measured below the gap by 3% on average."}, "notes": ["In a magnet one shift for all transitions is crude, and those within an ion's own shell, which colour many such crystals, are missing.", "The onsets share the error of HSE06's gap. In our one test on a magnet of a 4d or 5d metal HSE06's gap was about 2 eV wider than the measured one, and in 44 magnetic insulators of 3d metals it missed by 0.7 eV on average.", "The remaining notes are on the crystal's structure and ground state.", "r²SCAN can choose the wrong magnetic order, or give one to a crystal that really has none."], "caution": "Some of these results are doubtful; see the notes after them.", "structure": {"cell": {"a": 6.726, "c": 18.643}, "sites": [["K", "9d", 0.5, 0, 0.5], ["Y", "9e", 0.5, 0, 0], ["Tc", "3a", 0, 0, 0], ["O", "6c", 0, 0, 0.2723], ["O", "18h", 0.1525, 0.8475, 0.0578]], "relaxed_in": "r²SCAN", "starting_structure": "a calculated one from the Alexandria database"}, "values": {"refractive_index_at_long_wavelengths": 1.83, "electronic_permittivity": 3.37, "refractive_index_at_589_nm": 1.87, "refractive_index_at_589_nm_by_polarisation": {"across c": 1.91, "along c": 1.78}, "birefringence_at_long_wavelengths": 0.119, "birefringence_at_589_nm": 0.133, "abbe_number": 33, "onset_of_direct_absorption_at_1_per_μm_eV": 3.74, "onset_above_band_gap_eV": 0.29, "onset_of_direct_absorption_at_10_per_μm_eV": 5.44, "direct_absorption_at_589_nm_per_μm": 0, "efficiency_of_an_ideal_solar_cell_0.5_μm_thick_by_direct_absorption_percent": 0.4}, "ground_state": {"method": "r²SCAN", "program": "dft", "energy_above_hull_meV_per_atom": 21, "magnetic_order": "antiferromagnetic"}, "notes_on_the_results": {"notes": ["Every transition is moved up by 1.38 eV, which makes the least direct gap 3.66 eV, as in HSE06. The band gap in HSE06 is 3.45 eV, and without phonons nothing is absorbed between the two.", "The transition across r²SCAN's least direct gap is forbidden or nearly so: its Kane energy 2|p|²/m is under 0.01 eV. The first transition at that point whose mean Kane energy is 1 eV or more lies 2.83 eV higher.", "Some polarisation reaches 1 per μm at 3.72 eV, and at 3.89 eV all of them do, a spread of 0.17 eV. By axis, it is first reached at 3.73 eV across c and 3.89 eV along c.", "Up to 11 eV, the mean ε₂, smoothed by 0.1 eV, has 5 peaks, of which the lowest in energy and the most prominent are 0.45 at 3.9 eV, 2.2 at 5.8 eV, 3.5 at 7.6 eV and 3.4 at 8.5 eV.", "The mean indices, the absorption, its onsets and the efficiency are from n and k averaged over the three principal polarisations, whose permittivities are the eigenvalues of the complex tensor. The electronic permittivity is the mean of those eigenvalues in the static limit, and so needn't be the mean index squared.", "The order of its spins splits polarisations that the given structure makes alike, so the spread of the onsets is unsure, and the birefringence may owe something to that order.", "The remaining notes are on the crystal's structure and ground state.", "Without a U, the gap in r²SCAN of a compound with moments on an open d shell can be several times too narrow."]}, "run_times": {"this_property": ["HSE06 single point with band energies (30 atoms, 18 k-points, bands at 7 k-points, spin-polarised): 81 s on 16 vCPUs (AMD EPYC).", "r²SCAN single point with independent-particle optics (30 atoms, 100 k-points, 262 bands, k·p interpolation between the k-points, spin-polarised): 79 s on 16 vCPUs (AMD EPYC).", "r²SCAN single point with independent-particle optics (30 atoms, 100 k-points, 1 k-point for the optics, 85 empty bands, spin-polarised): 84 s on 16 vCPUs (Intel Xeon).", "Together these used 65 vCPU-minutes."]}}